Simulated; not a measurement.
{"formula": "TiNBr", "space_group": "Pmmn", "property": "point defect", "of": {"defect": "interstitial N"}, "method": {"name": "r²SCAN+rVV10 supercell at one k-point, searched from several starting structures in PBEsol, relaxed in VASP, given its energies by single points in our DFT code, corrected for its size, and set against HSE06's band edges", "program": "VASP 6.6.1 for the supercells' structures, with our DFT code for their energies, our DFT code for the band edges and the permittivity, and pydefect 0.10.1 for the correction", "known_error": "This sort of defect wasn't checked systematically, but donors' levels deeper than 0.1 eV were 0.4 eV from measured ones on average, and anion vacancies' 0.6 eV; formation energies were 0.5 eV off for Schottky and Frenkel pairs, nearly all in halides, and a like calculation of neutral oxygen vacancies was 0.8 eV off. All those tests but the oxygen vacancies' had VASP's energies for the supercells, and not our DFT code's. The cells weren't relaxed again in our DFT code, which would usually change the energies only slightly. A capture's relaxation and emission peak are more sensitive to that."}, "notes": ["Charges from +3 to −3 were calculated, in a supercell of 48 atoms whose images lie 10.3 Å apart. There, at one mean-value k-point, away from Γ, VASP relaxed 23 defect structures with PBEsol, and then, with r²SCAN+rVV10, the best at each charge that the defect held. A relaxation stops, often at its first step in the second functional, once it is predicted to gain under 4 meV more in the first or 8 meV in the second, and that gain is counted. One that runs out of steps may have up to 50 meV left. The size correction (after Kumagai and Oba) uses a static permittivity of 5 to 78 by axis.", "Each charge's spin was chosen at a k-point that splits degenerate levels, and in PBEsol unless another came close there, so a higher one may be the true one. Only its likeliest places were calculated, so a lower one may have been missed. Only the nearest neighbours are listed, so longer bonds may be left out."], "caution": "Some of these results are doubtful; see the notes after them.", "structure": {"origin_choice": 2, "cell": {"a": 3.354, "b": 3.913, "c": 8.333}, "sites": [["Ti", "2a", 0.25, 0.25, 0.0903], ["N", "2b", 0.25, 0.75, 0.041], ["Br", "2b", 0.25, 0.75, 0.6718]], "relaxed_in": "r²SCAN+rVV10", "starting_structure": "a measured one from the Crystallography Open Database"}, "values": {"host_band_gap_eV": 1.6, "stable_charges": null, "transition_levels": [{"charges": "+3/-1", "above_valence_band_eV": null, "below_conduction_band_eV": null}], "formation_energy_with_fermi_level_at_valence_band_top_eV": {"+3": null, "+1": 2.59, "0": 3.56, "-1": 4.55}, "formation_energy_with_fermi_level_in_mid_gap_eV": null, "growth_for_these_energies": {"chemical_potentials_from_elements_at_0_K_eV": {"N": -0.86}, "in_equilibrium_with": ["solid TiBr₄ (structure by analogy)", "solid TiN from the Materials Project"]}, "capture_of_a_carrier": {"charge_before": -1, "captures": "hole", "zero_phonon_line_eV": 0.99, "relaxation_energy_eV": null, "mean_phonon_energy_meV": null, "huang_rhys_factor": null, "classical_barrier_to_nonradiative_capture_eV": null, "emission_peak_if_radiative_eV": null, "emission_width_at_300_K_eV": null}}, "ground_state": {"method": "r²SCAN+rVV10", "program": "our DFT code", "energy_above_hull_meV_per_atom": 0, "magnetic_order": "none"}, "notes_on_the_results": {"notes": ["Aligned by the mean electrostatic potential, HSE06's valence-band top lies 0.35 eV below r²SCAN+rVV10's, and its conduction-band bottom 0.36 eV above r²SCAN+rVV10's, whose gap is 0.89 eV with the supercell's settings. Unless it is said below, a deep level stays put while those edges move, so its depth changes by that edge's shift.", "The formation energies and levels are from single points in our DFT code with r²SCAN+rVV10, at the same k-point, on the structures that VASP relaxed: the perfect cell's and the defect's at charges of +3, +2, +1, 0 and −1. The elements' energies are our DFT code's too, as the chemical potentials are. The structures, the spins, the orbitals that decide which states count and the relaxation that follows a capture are VASP's. So are r²SCAN's own gap and band edges above.", "At a charge of −1, it has 1 N at 1.36 Å. At a charge of +3, it has 1 N at 1.13 Å, and one N atom has moved 0.8 Å towards it.", "At a charge of +1 it or the atoms near it can rearrange, but the best such structure that was found misses being stable by 0.29 eV where it comes nearest: it has 1 N at 1.23 Å.", "By these energies the crystal can't form from Br₂ and N₂ at 1000 K and 1 bar (−1.08 eV for Br and −1.03 eV for N), so the growth that needs the least of those gases is taken, whether or not it is the best. From its element at 0 K, whatever else that would form, it costs 0.86 eV less.", "At a charge of −1 the defect can capture a hole from the valence-band top, which frees 0.99 eV. The energy that the atoms then give to phonons is uncertain, since before they move the captured carrier may lie partly in a band, so it isn't given, and nor is what follows from it. Any error in HSE06's gap passes into these energies. This capture is at the level (0/−1), 0.99 eV above the valence-band top and 0.61 eV below the conduction-band bottom. That isn't among the levels above, since the state at a charge of 0 misses being stable by 0.13 eV where it comes nearest. In that state, with one unpaired electron and 51% of the atoms' spin on one N, it has 1 N at 1.35 Å.", "The search stops at a charge of +3, though the defect has more electrons to lose. So a level may be missing, and the formation energy too high where the Fermi level is low. Not every starting structure settled in the search for a distortion that traps an electron at a charge of +1, so a lower state at a charge of 0 may have been missed.", "These further numbers aren't settled. At a charge of 0 the search for a trapped electron found one that is bound by 0.50 eV, but its level reached the gap's other edge, where this method can't follow it. The distortion that traps the electron costs 0.53 eV, so that its light would peak at 0.56 eV.", "At some charges this defect may be lower with a carrier that traps itself beside it, since such a trap wasn't sought at every charge. So the values that this is likeliest to change aren't given, and the others are for the structures that were found.", "At one or more charges, the potentials at the distant atoms, on which the correction for the supercell's size is aligned, disagree among themselves. So that correction is unusually uncertain there, and the values that it's likeliest to spoil aren't given.", "The remaining notes are on the crystal's structure and ground state.", "At its size, the gap in r²SCAN+rVV10 is typically 20 to 40% too narrow, by our tests, and can be under half the real one."]}, "run_times": {"this_property": ["Our DFT code, r²SCAN single point, 2 runs (6 atoms): 5 s (336 k-points) and 7 s (80 k-points) on 4 vCPUs.", "Our DFT code, r²SCAN single point with band energies, 2 runs (6 atoms, 210 k-points): 4 s (bands at 12 k-points) and 13 s (bands at 219 k-points) on 4 vCPUs.", "Our DFT code, HSE06 single point (6 atoms, 128 k-points): 12 s on 16 vCPUs (Intel Xeon).", "Our DFT code, r²SCAN single point with band energies (6 atoms, 216 k-points, bands at 4 k-points): 7 s on 4 vCPUs (Intel Xeon).", "Our DFT code, r²SCAN DFPT Γ-point phonons, permittivity and Born charges with their ground state (6 atoms, 210 k-points, 1,666-point k-mesh for the density and further k-points of its own for the field's response): 2.3 min on 16 vCPUs (Intel Xeon).", "pydefect, finite-size charge corrections, 33 runs: 2 to 3 s each on 4 vCPUs, summing to 71 s.", "Our DFT code, r²SCAN+rVV10 single point, 6 runs (1 k-point): from 19 s (48 atoms) to 76 s (49 atoms, spin-polarised, charged cell) on 4 vCPUs (Intel Xeon), summing to 5.1 min.", "Our DFT code, r²SCAN+rVV10 single point with band energies (6 atoms, 216 k-points, bands at 4 k-points): 7 s on 4 vCPUs (Intel Xeon).", "Its runs, timed or not, include those on the perfect crystal, and any on an element, but not those behind its hull of competing phases."]}}